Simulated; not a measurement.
{"film": "amorphous Ga–Zn oxide (Ga:Zn = 1:1)", "defect": "one F in place of an O", "series": "F atoms in place of O in amorphous Ga–Zn oxide (Ga:Zn = 1:1), from site to site", "method": "Plane-wave PAW DFT in our DFT code, at the one k-point (¼, ¼, ¼) and at the film's own fixed lattice. r²SCAN found the structures, with the middle of a smooth cutoff at 330 eV in the searches and then at 540 eV. HSE06, DD-PBE0 and HISS are single points at those structures, at 510 eV. DD-PBE0 has 1/ε∞ = 0.306 of exact exchange, by the film's calculated ε∞, and HISS is a double range-separated hybrid. An even number of electrons was relaxed without spin, and then tested for a lower magnetic state in r²SCAN, but not in the hybrids. \"HSE06, relaxed\" is no single point, but has each structure converged again in HSE06. At each charge DFT relaxed starting structures about the site. Where a first round of those gave a form of the wanted sort, with an even number of electrons, a learned potential proposed more. The lowest form of that sort was taken, which needn't be the lowest in the cell. Where hops were searched, it then settled, step by step, into any lower minimum that it reaches with its charge kept, either over less than 0.2 eV or, if that minimum is no hop away, by a way no higher than its lowest hop. The film wasn't annealed about it. At +1 it's the ion F⁻ at the chosen O's site, or within 2.5 Å of it. At −1, r²SCAN searched for a form that traps two further electrons on metals, of which one lies within 4.2 Å of that site or of the ion. Where there is none, or the level (+1/−1) lies over the conduction edge, it's a shallow donor as far as this search shows, and any such trap is at most metastable. Its starts had the ion at or beside its site, so that form and level are for an ion that has had no time to diffuse away. Parting into a neutral vacancy and a distant ion is often lower, and is estimated apart, where both were calculated. That adds the vacancy's formation energy to that of the added ion that is its cell's lowest in r²SCAN, with no interaction or barrier. Charge 0 wasn't searched, since all three traps of one electron that we tested gave it to the band in a larger cell. A formation energy has the Fermi level at the same method's conduction edge, counts F from ½F₂ and O from ½O₂ at rest, and has Kumagai and Oba's correction for a charge's images. A level (q/q′) is the Fermi level at which those charges' lowest forms tie. Unless they say otherwise, levels are counted from the same method's conduction edge in the perfect cell, with its atoms at rest, so a positive one is in the band. The valence edge is that cell's highest filled level, and a level under it means that the holes would rather be in the band. Two charges' forms may lie at different places, and what is calculated from both then includes the energy of that move. The edges are from a 2×2×2 mesh through Γ. Electrons that spread over more than a quarter of the atoms are the band's, and give no value. Atoms' charges and spins, lengths and harmonic wavenumbers are r²SCAN's, the last with all but the defect's own atoms held. A free energy adds the ideal gases, those atoms' modes and an O₂'s spin states, less the chosen O's three modes for each O of the film that those atoms include or replace, and no other change in the film's vibrations or edges. To see whether the glass itself had relaxed, each of r²SCAN's forms was undone and relaxed, which can miss a gain. A form one hop away wasn't, and may include one. It's the end of a hop that was recorded, and others may end lower. In, Ga and Zn count as bonded to O, F or N within 2.65, 2.35 and 2.5 Å, and to Cl within 0.35 more. Two anions are bonded within 2.1 Å, or 2.3 with Cl. A metal's count of O leaves out an added O₂. Its bond to O is broken or made if it passes that length by 0.15 Å on both sides. Coordinates are in Å from the middle of the defect's anions, or from the O that has most of a lone hole, as are a form's distances to the chosen site and to other forms. The film's change leaves out any atom that is added or taken out, with its bonds.", "film's_making": "The film is modelled by 8 cubic, periodic and stoichiometric cells of 162 atoms, with no surface and no hydrogen of their own. A learned potential cooled each from a melt, at 10 K/ps from 1,900 to 700 K, at no pressure. r²SCAN relaxed the cells to zero pressure, though a cube keeps a shear stress of about 1 GPa, and aged them: it put a vacancy (neutral, and +2) or a proton at each O, or a hydride beside each metal atom, relaxed, undid that and relaxed again, and kept any form that was over 0.04 eV lower with no O–O or metal–metal bond. A wider search can still find lower ones. A sputtered or ALD film isn't made so, and its structure may differ.", "known_errors": "At 30 sites of ten such defects in three compositions, r²SCAN's search was repeated with up to twice the starts and other random shakes. Of their 55 forms, 51 kept their energy within 0.05 eV. The other four differed by 0.3 to 0.5 eV (20 to 35% of r²SCAN's mean gap), two each way, so a search can miss a lower form. The two that fell were among the five traps beside F or Cl, so the level (+1/−1) may well be too high, there by 0.15 eV. In cells four times as large, relaxed again in r²SCAN at the lower cutoff and with no new search, 55 formation energies moved by 0.13 eV, and 39 levels by 0.12 (root mean squares; both about 9% of that gap). Those of charged added O, of two holes and of two trapped electrons moved by up to 0.5. At the same structures, 16 r²SCAN levels differed in VASP by 0.04 eV, and 47 formation energies by 0.08 (root mean squares; 3 and 6% of that gap). From each method's conduction edge, 27 two-electron levels of added O, and of N, F or Cl in an O's place, lay on average 0.60 eV higher in r²SCAN than in the RPA with G₀W₀'s edge, and 0.42 higher in HSE06 (20 and 14% of G₀W₀'s gap). DD-PBE0's and HISS's differed from the RPA's by 2 and 4% of it (root mean squares).", "lab_check": "No energy or level of this defect in an amorphous film was compared with a measurement, so those and their trends with composition are unchecked. In crystals, the enthalpies of making ZnF₂ and GaF₃ from their metals' oxides and F₂, with O₂ given off, were compared with measured ones, at 298 K and with r²SCAN's harmonic modes. HSE06's were 2.5% off (0.05 eV for each F; a root mean square), within our bar of 0.2 eV, r²SCAN's and DD-PBE0's 3%, and HISS's 6%. In crystalline In₂O₃ and ZnO, r²SCAN's search found no form that traps further electrons. That agrees with measured films of In₂O₃ and (Mg,Zn)O, in which F is a shallow donor, though most of their F gives no carrier. HSE06's gap of amorphous InGaZnO₄ is 21% under measured ones, and DD-PBE0's and HISS's are 8 to 9% over.", "cell": {"atoms": "Ga36 Zn36 O90", "side_Å": 12.61, "film's_density_g/cm³": 5.17}, "site": "cell 1, site 110 (GaZn3), an O that was chosen at random, apart from its cell's others", "that_O_in_the_perfect_film": {"its_metals_(and_how_many_O_each_has)": "Ga at 1.89 Å (4 O), Zn at 1.94 Å (4 O), Zn at 1.97 Å (4 O), Zn at 2.05 Å (4 O)", "Bader_charge_e": -1.29, "electron's_potential_energy_over_the_mean_at_O_eV": -0.49, "atoms_within_3.5_Å_of_it_xyz": "O 0.00 0.00 0.00; Ga -0.82 1.69 -0.23; Zn 0.71 0.17 1.80; Zn 1.57 -0.49 -1.10; Zn -1.26 -1.47 -0.67; O 0.55 2.82 0.30; O 1.25 -2.40 -1.15; O -2.44 1.61 0.50; O -2.45 -1.52 0.92; O -0.78 2.28 -1.98; O 0.05 -2.66 1.62; O 1.02 -0.13 -2.95; O -1.92 -0.75 -2.37; O -0.73 -0.15 3.11; Ga -1.38 -1.80 2.47; O 3.32 -0.11 -0.60; Ga -3.34 0.07 0.60"}, "cell's_gap_eV": {"r²SCAN": 1.7, "HSE06": 2.92, "DD-PBE0": 4.19, "HISS": 3.87, "HSE06, relaxed": 2.95}, "calculated_static_permittivity_in_the_correction": 10.8, "charges": [{"charge": "+1", "starting_structures": "23", "it_is": "a fluoride ion", "its_anions": [{"atom": "F", "its_metals_(and_how_many_O_each_has)": "Zn at 1.98 Å (3 O), Zn at 2.02 Å (4 O), Zn at 2.07 Å (3 O)", "Bader_charge_e": -0.79}], "from_the_chosen_site_Å": 0.27, "film's_change": {"furthest_move": "Ga by 1.29 Å", "move_over_0.5_Å": "1 Ga, 2 Zn and 2 O", "bonds_broken": "2 Zn–O", "bonds_made": "2 Ga–O and 3 Zn–O"}, "atoms_within_3.5_Å_xyz": "F 0.00 0.00 0.00; Zn 1.61 -0.34 -1.10; Zn -0.17 1.24 1.58; Zn -1.49 -1.25 -0.72; O -2.09 1.59 0.84; O 1.43 -2.25 -1.17; O 0.07 -2.42 1.65; O -2.44 -1.30 0.99; O 0.93 0.17 -2.82; O 0.23 3.06 0.52; O 3.15 0.15 -0.11; O -2.00 -0.51 -2.40; O -0.71 0.17 3.11; Ga -1.31 -1.54 2.54; Ga 0.44 -3.38 -0.03; Ga -3.35 0.29 0.70; O -1.09 2.76 -1.79; Ga -1.60 3.08 -0.06; O 1.62 1.85 2.47", "its_own_atoms'_wavenumbers_cm⁻¹": [414, 303, 169], "formation_energy_eV": {"r²SCAN": -0.22, "HSE06": 0.15, "DD-PBE0": 0.72, "HISS": 0.71, "HSE06, relaxed": 0.17}, "of_which_the_images'_correction_in_r²SCAN_eV": 0.2, "to_add_for_a_free_energy_eV": {"against": "1 bar of F₂ and 0.2 bar of O₂"}}, {"charge": "−1", "starting_structures": "39, of which 18 shared their charge with a band, or had no bond to hold it", "it_is": "a fluoride ion, with two electrons trapped near it", "its_anions": [{"atom": "F", "its_metals_(and_how_many_O_each_has)": "Zn at 1.98 Å (3 O), Zn at 2.09 Å (3 O), Zn at 2.11 Å (4 O)", "Bader_charge_e": -0.79}], "trapped_electrons": {"in_a_bond_whose_level_is_mixed_with_r²SCAN's_highest_valence_state,_or_lies_under_it": "Ga with 3 O (and gains 0.59 e), Ga with 3 O (and gains 0.66 e)", "closest_of_those_metals": "Ga–Ga at 2.42 Å, against 3.10 in the perfect film"}, "from_the_chosen_site_Å": 0.25, "film's_change": {"furthest_move": "O by 2.16 Å", "move_over_0.5_Å": "4 O, 1 Ga and 2 Zn", "bonds_broken": "2 Ga–O and 2 Zn–O", "bonds_made": "2 Ga–O and 4 Zn–O"}, "atoms_within_3.5_Å_xyz": "F 0.00 0.00 0.00; Zn 1.67 -0.28 -1.03; Zn -1.50 -1.27 -0.71; Zn 0.33 1.35 1.59; O -2.36 -0.97 0.97; O 1.57 2.23 0.21; O 0.18 -2.36 1.66; O 1.43 -2.23 -1.17; O 1.02 0.21 -2.82; Ga -1.25 -1.42 2.40; O -0.47 0.20 3.05; O -1.92 -0.54 -2.42; Ga -1.95 2.60 0.03; O -1.02 2.68 -1.60; Ga -3.25 0.61 0.50; Ga 0.52 -3.31 0.04; O -0.72 2.99 1.35", "its_own_atoms'_wavenumbers_cm⁻¹": [373, 307, 170], "trapped_electrons'_Kohn–Sham_level_from_the_conduction_edge_eV": {"HSE06": -2.48, "DD-PBE0": -3.66, "HISS": -3.26, "HSE06, relaxed": -2.45}, "formation_energy_eV": {"r²SCAN": 0.11, "HSE06": -0.08, "DD-PBE0": -0.56, "HISS": -0.33, "HSE06, relaxed": -0.09}, "of_which_the_images'_correction_in_r²SCAN_eV": 0.08, "to_add_for_a_free_energy_eV": {"against": "1 bar of F₂ and 0.2 bar of O₂"}}], "between_the_charges'_forms_in_r²SCAN_Å": {"+1 and −1": 0.2}, "levels_from_the_conduction_edge_eV": {"(+1/−1)": {"r²SCAN": 0.16, "HSE06": -0.11, "DD-PBE0": -0.64, "HISS": -0.52, "HSE06, relaxed": -0.13}}, "stablest_of_these_charges_at_the_conduction_edge,_before_any_hop": {"r²SCAN": "+1", "HSE06": "−1", "DD-PBE0": "−1", "HISS": "−1", "HSE06, relaxed": "−1"}, "those_methods_agree_on_it": false, "formation_energy_of_this_site's_bare_vacancy,_before_any_settling_elsewhere,_by_charge_eV": {"+2": {"r²SCAN": 5.11, "HSE06": 5.58, "DD-PBE0": 6.79, "HISS": 6.89, "HSE06, relaxed": 5.6}, "0": {"r²SCAN": 3.85, "HSE06": 3.71, "DD-PBE0": 3.86, "HISS": 4.19, "HSE06, relaxed": 3.69}}, "energy_of_filling_it_from_½F₂,_with_electrons_at_the_conduction_edge_eV": {"from charge 0 to +1": {"r²SCAN": -4.07, "HSE06": -3.56, "DD-PBE0": -3.13, "HISS": -3.48, "HSE06, relaxed": -3.53}, "from charge +2 to +1": {"r²SCAN": -5.33, "HSE06": -5.43, "DD-PBE0": -6.06, "HISS": -6.18, "HSE06, relaxed": -5.43}}, "if_it_parts_into_that_vacancy_and_a_distant_ion": {"added_ions_compared_in_this_cell": 2, "formation_energy_of_the_lowest_at_−1_eV": {"r²SCAN": -3.55, "HSE06": -3.74, "DD-PBE0": -4.44, "HISS": -4.68, "HSE06, relaxed": -3.76}, "its_sum_with_the_neutral_vacancy's_eV": {"r²SCAN": 0.29, "HSE06": -0.03, "DD-PBE0": -0.59, "HISS": -0.49, "HSE06, relaxed": -0.06}, "that_sum_over_the_searched_form_at_−1_eV": {"r²SCAN": 0.19, "HSE06": 0.05, "DD-PBE0": -0.02, "HISS": -0.17, "HSE06, relaxed": 0.03}, "level_(+1/−1)_with_that_sum,_from_the_conduction_edge_eV": {"r²SCAN": 0.26, "HSE06": -0.09, "DD-PBE0": -0.65, "HISS": -0.6, "HSE06, relaxed": -0.12}}, "notes": ["At charge +1, this is the form into which it settled while its hops were searched, 0.05 eV under the first search's lowest in r²SCAN. ", "At charge +1, the film doesn't go back once the defect is undone, but in r²SCAN stays 0.22 eV over where it began.", "At charge −1, the film doesn't go back once the defect is undone, but in r²SCAN stays 0.18 eV over where it began.", "In r²SCAN it's a shallow donor here, unless the ion can leave its site behind, and this form at −1 is at most metastable."], "note_on_the_runs": "A run of rough relaxations has up to four, with the time of all and the steps of the longest.", "run_times": ["rough r²SCAN relaxations of a search, in our DFT code, 41 runs (162 atoms): 52 to 3,776 s each on 4 vCPUs (AMD EPYC, Intel Xeon).", "relaxations with a learned potential, and not DFT (162 atoms): 7 s on one shared H100.", "r²SCAN relaxation and single point, in our DFT code, 7 runs (162 atoms): 151 to 649 s each on 8 vCPUs (AMD EPYC, AMD EPYC 9755, Intel Xeon).", "single points in HSE06, DD-PBE0, HISS, with the search for lower states, in our DFT code, 4 runs (162 atoms): 41 to 49 s each on one H100.", "HSE06 relaxation and single point, in our DFT code, 4 runs (162 atoms): 21 to 27 s each on one H100.", "r²SCAN force constants by finite differences, in our DFT code, 4 runs (162 atoms): 224 to 607 s each on 8 vCPUs (AMD EPYC, AMD EPYC 9755, Intel Xeon).", "the molecule F₂ in each method, with its modes, in our DFT code (2 atoms): 326 s on 8 vCPUs (Intel Xeon).", "the molecule O₂ in each method, in our DFT code (2 atoms): 79 s on one H200.", "single points in r²SCAN, HSE06, DD-PBE0, HISS, with the search for lower states, in our DFT code (162 atoms): 133 s on one H100.", "single points in HSE06, with the search for lower states, in our DFT code (162 atoms): 36 s on one H100."]}